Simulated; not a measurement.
{"material": "amorphous SiO₂/largely crystalline HfO₂ with an oxide layer of 50% Be and 50% Ti", "family": "dipole layers between amorphous silica and largely crystalline hafnia", "design": {"dopant": "Ti", "codopant": "Be", "share": 50}, "added_cations_1e14_per_cm2": {"Be": 3.63, "Ti": 3.63}, "method": "Learned potentials made this structure. NEP89 quenched the two films, and PET-MAD relaxed them, and then, with every mass set to 25 u, melted the middle of the stack at 5000 K, held it at 3200 K for 4.5 ps, cooled it to 1400 K in 9 ps and then to 100 K, and relaxed it. r²SCAN at 500 eV (PAW, Γ point, dipole correction) then relaxed it for up to 12 steps, towards 0.12 eV/Å. Atoms tagged 0 stayed where the potentials put them, and those tagged 2 moved as one body. The undoped stacks' and crystalline oxides' values were calculated beforehand in the DFT code, with the same PAW files. A threshold shift is the vacuum step of a blank, which is the same stack with a layer of HfO₂, less this stack's.", "check_against_measurements": "This method missed its check: for six elements, differences between mean shifts were 0.32 V off, where 0.25 was allowed and predicting no change gives 0.44. That supports a large change's direction, and not its size. The other quantities are unchecked. No measured shift was compared for Be. Measured with Ti alone, in other stacks: about +0.25 V for 1 nm of its oxide (Maeng et al., Applied Physics Letters 96, 082905, 2010).", "limits": "There is no silicon channel, gate metal or fixed charge, and the layer was put at the interface by hand. The potentials have no explicit long-range electrostatics. PET-MAD's energies favour large dipoles more than r²SCAN's do, so it probably exaggerates differences between layers. The slab's free faces can set its gap. The melt's height is fixed by an assumed volume for each oxide, which the added thickness mostly repeats.", "note": "This is one small glass. Its step scatters from glass to glass by 0.6 to 1.2 V, depending on the layer, so only the mean of many is a prediction. A state's shares are as the DFT code divides it among the atoms, and another division would give other shares.", "zero_of_the_shifts": "The blank only adds HfO₂ to HfO₂, which should shift nothing, yet its vacuum step lies 0.26 ± 0.05 V from that of the stack with no layer, for an unknown cause. So the zero of these shifts is unsure by about that much, and those from the blank were mostly more negative than the measured ones.", "threshold_shift_of_all_cells_V": {"mean": 0.081, "standard_error": 0.068, "cells": 128, "mean_from_the_stack_with_no_layer": 0.345}, "r2SCAN": {"vacuum_step_hafnia_less_silica_eV": -1.297, "slab_gap_eV": 3.115, "highest_filled_state_shares": {"O": 0.92, "Si": 0.0, "Hf": 0.05, "Ti": 0.01, "Be": 0.02}, "lowest_empty_state_shares": {"O": 0.17, "Si": 0.0, "Hf": 0.03, "Ti": 0.79, "Be": 0.0}, "threshold_shift_V": -0.091, "largest_force_left_eV_per_angstrom": 0.101, "dopants": {"Be": {"effective_coordination_number": 3.15, "oxygen_bond_angstrom": 1.561, "share_of_its_oxygens_on_Si": 0.5, "share_of_its_oxygens_on_Hf": 0.4}, "Ti": {"effective_coordination_number": 3.81, "oxygen_bond_angstrom": 1.844, "share_of_its_oxygens_on_Si": 0.07, "share_of_its_oxygens_on_Hf": 0.8}}, "Si_O_Si_bridges": 43, "oxygens_on_one_Si": 10, "O_O_bonds": 0}, "structure_from_the_learned_potentials": {"cell_angstrom": [10.5, 10.5, 28.0], "elements": "O O O Si O O Si Si O O O O O O Si O O Si Si O O O Si O O Si Si Si Si O O O Si Si O O O O O O O O O Si O Si O O O O O O Si Si Si O Si O Si O Si O O Si O Si Si O O O O O O O Hf O O O Hf O O O Hf O O O O Hf Hf Hf O Hf Hf Hf O Hf Hf O Hf O Hf Hf O O O Hf Hf O O O O O Hf O O O Hf O O O Hf Hf O Hf O Hf Hf O O O O O O O O O Hf O O O O O O O Ti Ti Ti O O O O O Be Be O O Be O O O O O Ti Be", "tags": "00101011101100111000011000001111010101111000110011001100011111110000110021212221121112122211212111211121221221111212221222212111111222112222121211111111111111111111", "positions_angstrom": [[1.993, 1.491, 8.743], [4.124, 2.274, 7.346], [3.452, 0.12, 11.983], [9.264, 4.665, 5.822], [10.408, 9.367, 12.45], [5.684, 2.677, 5.314], [4.991, 9.512, 9.27], [3.622, 4.044, 11.128], [8.045, 0.712, 10.23], [8.797, 4.752, 7.376], [6.149, 1.272, 12.296], [0.804, 5.729, 9.504], [2.145, 7.383, 7.806], [10.11, 0.345, 8.498], [6.537, 5.188, 10.662], [1.428, 0.553, 13.964], [3.492, 3.515, 9.599], [0.971, 0.713, 7.735], [4.201, 2.12, 5.74], [4.209, 0.537, 5.378], [8.827, 8.846, 5.831], [4.654, 8.4, 12.977], [8.716, 10.243, 9.086], [0.707, 1.694, 6.452], [6.186, 9.282, 5.811], [2.077, 8.446, 6.573], [9.853, 7.606, 6.141], [4.667, 9.713, 6.199], [6.682, 0.351, 11.072], [2.24, 8.276, 12.189], [7.596, 4.362, 11.564], [6.718, 4.721, 9.096], [0.854, 7.152, 8.77], [8.921, 3.509, 11.173], [7.365, 2.613, 7.445], [5.022, 4.916, 11.169], [4.688, 10.034, 7.787], [3.926, 8.784, 10.262], [0.269, 6.717, 11.9], [0.826, 8.32, 9.95], [3.171, 6.448, 14.365], [10.065, 7.369, 7.767], [2.804, 2.816, 5.167], [7.881, 3.848, 8.363], [8.683, 8.747, 9.796], [5.95, 1.008, 13.94], [1.689, 9.894, 7.178], [1.978, 3.761, 7.444], [10.37, 4.194, 11.438], [7.09, 6.707, 10.868], [3.549, 8.567, 5.898], [7.71, 10.076, 7.834], [3.626, 9.06, 11.858], [0.854, 5.413, 11.108], [2.926, 2.761, 8.313], [8.186, 3.61, 5.148], [1.425, 3.113, 6.059], [6.16, 8.387, 9.149], [0.073, 10.05, 13.961], [4.051, 10.267, 17.103], [7.234, 8.209, 10.346], [8.898, 2.345, 12.288], [9.443, 0.609, 14.461], [0.744, 8.247, 11.582], [9.304, 6.249, 5.405], [7.235, 2.443, 5.823], [7.643, 9.903, 6.224], [7.726, 0.898, 5.532], [8.816, 3.252, 9.568], [2.387, 5.062, 11.471], [0.268, 4.088, 5.488], [0.856, 7.983, 5.59], [8.291, 4.833, 22.799], [9.565, 3.05, 17.11], [1.746, 3.08, 22.423], [4.297, 1.146, 14.211], [8.288, 1.334, 22.795], [0.275, 10.082, 21.038], [9.661, 8.331, 21.324], [4.183, 1.222, 19.243], [9.421, 10.128, 17.266], [0.273, 3.083, 21.036], [8.329, 6.502, 18.717], [6.882, 1.341, 19.209], [9.385, 1.37, 19.129], [2.998, 10.088, 20.84], [5.068, 4.845, 15.39], [1.747, 10.082, 22.425], [1.747, 6.58, 22.419], [6.998, 6.581, 22.427], [1.737, 1.92, 16.125], [2.801, 3.164, 18.754], [4.413, 8.333, 21.322], [2.756, 10.075, 18.761], [3.041, 8.333, 22.791], [2.862, 0.138, 15.461], [0.16, 8.399, 17.392], [1.462, 10.078, 17.056], [6.994, 3.081, 22.424], [1.793, 4.808, 18.321], [8.158, 3.143, 18.674], [8.672, 2.466, 14.215], [0.598, 1.332, 22.851], [0.013, 3.342, 14.665], [3.042, 4.831, 22.79], [9.661, 1.332, 21.324], [0.143, 1.301, 17.438], [5.85, 8.335, 22.852], [5.523, 3.08, 21.034], [9.42, 8.356, 19.143], [4.437, 6.576, 17.451], [1.726, 7.132, 16.746], [7.983, 10.066, 18.705], [3.0, 6.583, 20.836], [4.147, 2.837, 17.325], [5.526, 6.583, 21.037], [4.408, 1.331, 21.324], [0.6, 4.834, 22.849], [5.334, 8.035, 15.319], [8.249, 10.082, 20.84], [6.996, 10.082, 22.424], [9.659, 4.832, 21.324], [8.292, 8.332, 22.797], [5.324, 8.467, 17.284], [0.6, 8.329, 22.85], [2.799, 6.525, 18.613], [5.307, 4.565, 17.237], [0.24, 8.768, 15.018], [7.005, 8.105, 18.348], [1.594, 1.452, 18.826], [9.522, 6.572, 17.078], [8.248, 6.582, 20.841], [0.276, 6.581, 21.03], [5.849, 4.831, 22.848], [6.495, 10.069, 14.257], [1.59, 8.308, 18.901], [4.412, 4.831, 21.32], [5.847, 1.331, 22.85], [2.994, 3.077, 20.836], [3.04, 1.333, 22.799], [4.189, 4.744, 19.202], [8.245, 3.085, 20.84], [4.167, 8.532, 19.097], [5.528, 10.083, 21.031], [1.63, 2.648, 14.414], [5.575, 1.384, 17.898], [1.585, 7.216, 14.944], [2.702, 3.935, 14.588], [5.495, 0.386, 9.98], [8.346, 4.464, 15.033], [6.476, 10.317, 17.323], [7.036, 5.088, 18.223], [3.756, 5.05, 14.707], [3.862, 1.416, 12.542], [0.312, 5.934, 14.778], [2.873, 8.816, 14.876], [5.769, 8.811, 14.039], [9.333, 4.78, 19.27], [6.609, 2.852, 17.335], [6.866, 9.283, 11.534], [3.525, 2.835, 12.174], [6.786, 2.144, 14.674], [9.785, 4.88, 15.845], [4.017, 7.771, 14.39]]}, "structure_after_r2SCAN": {"cell_angstrom": [10.5, 10.5, 28.0], "elements": "O O O Si O O Si Si O O O O O O Si O O Si Si O O O Si O O Si Si Si Si O O O Si Si O O O O O O O O O Si O Si O O O O O O Si Si Si O Si O Si O Si O O Si O Si Si O O O O O O O Hf O O O Hf O O O Hf O O O O Hf Hf Hf O Hf Hf Hf O Hf Hf O Hf O Hf Hf O O O Hf Hf O O O O O Hf O O O Hf O O O Hf Hf O Hf O Hf Hf O O O O O O O O O Hf O O O O O O O Ti Ti Ti O O O O O Be Be O O Be O O O O O Ti Be", "tags": "00101011101100111000011000001111010101111000110011001100011111110000110021212221121112122211212111211121221221111212221222212111111222112222121211111111111111111111", "positions_angstrom": [[1.993, 1.491, 8.743], [4.124, 2.274, 7.346], [3.761, 0.073, 11.961], [9.264, 4.665, 5.822], [10.62, 9.406, 12.369], [5.684, 2.677, 5.314], [5.056, 9.463, 9.219], [3.633, 4.0, 11.158], [8.14, 0.7, 10.204], [8.797, 4.752, 7.376], [6.185, 1.358, 12.134], [0.853, 5.726, 9.495], [2.145, 7.383, 7.806], [10.11, 0.345, 8.498], [6.561, 5.129, 10.688], [1.885, 0.368, 13.813], [3.501, 3.437, 9.647], [0.971, 0.713, 7.735], [4.201, 2.12, 5.74], [4.209, 0.537, 5.378], [8.827, 8.846, 5.831], [4.997, 8.335, 12.705], [8.749, 10.204, 9.06], [0.707, 1.694, 6.452], [6.186, 9.282, 5.811], [2.077, 8.446, 6.573], [9.853, 7.606, 6.141], [4.667, 9.713, 6.199], [6.776, 0.334, 10.993], [2.423, 8.235, 12.171], [7.591, 4.257, 11.569], [6.713, 4.704, 9.107], [0.854, 7.152, 8.77], [8.95, 3.456, 11.171], [7.365, 2.613, 7.445], [5.039, 4.85, 11.199], [4.688, 10.034, 7.787], [3.951, 8.755, 10.162], [0.37, 6.756, 11.854], [0.914, 8.34, 9.918], [3.79, 6.341, 14.021], [10.065, 7.369, 7.767], [2.804, 2.816, 5.167], [7.881, 3.848, 8.363], [8.733, 8.694, 9.738], [6.302, 1.104, 13.803], [1.689, 9.894, 7.178], [1.978, 3.761, 7.444], [10.327, 4.262, 11.41], [7.122, 6.657, 10.873], [3.549, 8.567, 5.898], [7.71, 10.076, 7.834], [3.821, 9.012, 11.777], [0.872, 5.411, 11.097], [2.926, 2.761, 8.313], [8.186, 3.61, 5.148], [1.425, 3.113, 6.059], [6.21, 8.32, 9.121], [0.512, 9.968, 13.878], [4.622, 10.085, 16.79], [7.298, 8.147, 10.306], [9.081, 2.277, 12.264], [9.97, 0.538, 14.531], [0.911, 8.251, 11.541], [9.304, 6.249, 5.405], [7.235, 2.443, 5.823], [7.643, 9.903, 6.224], [7.726, 0.898, 5.532], [8.824, 3.239, 9.555], [2.38, 4.975, 11.502], [0.268, 4.088, 5.488], [0.856, 7.983, 5.59], [8.867, 4.624, 22.442], [10.015, 2.744, 16.629], [2.323, 2.872, 22.066], [4.67, 1.253, 14.111], [8.865, 1.125, 22.438], [0.852, 9.873, 20.68], [10.238, 8.122, 20.967], [4.754, 1.027, 18.903], [9.99, 9.887, 16.981], [0.85, 2.874, 20.679], [8.915, 6.284, 18.368], [7.471, 1.121, 18.876], [9.975, 1.198, 18.776], [3.575, 9.879, 20.483], [5.74, 4.698, 15.04], [2.324, 9.872, 22.068], [2.324, 6.371, 22.062], [7.575, 6.372, 22.07], [2.296, 1.813, 15.87], [3.36, 2.946, 18.381], [4.99, 8.124, 20.964], [3.329, 9.873, 18.432], [3.618, 8.124, 22.434], [3.344, 0.022, 15.215], [0.742, 8.188, 17.074], [2.014, 9.897, 16.755], [7.571, 2.872, 22.066], [2.359, 4.599, 17.972], [8.74, 2.927, 18.316], [9.199, 2.398, 14.223], [1.175, 1.123, 22.494], [0.66, 3.255, 14.259], [3.618, 4.622, 22.432], [10.238, 1.122, 20.967], [0.685, 1.086, 17.072], [6.427, 8.126, 22.494], [6.1, 2.871, 20.676], [9.994, 8.124, 18.812], [5.008, 6.389, 17.065], [2.297, 6.898, 16.389], [8.546, 9.83, 18.362], [3.576, 6.374, 20.478], [4.744, 2.638, 16.984], [6.102, 6.374, 20.68], [4.985, 1.122, 20.966], [1.177, 4.625, 22.492], [5.957, 7.928, 14.937], [8.826, 9.873, 20.483], [7.573, 9.873, 22.066], [10.236, 4.623, 20.967], [8.868, 8.123, 22.44], [5.9, 8.285, 16.923], [1.177, 8.12, 22.493], [3.388, 6.308, 18.253], [5.896, 4.369, 16.894], [0.756, 8.607, 14.807], [7.588, 7.889, 17.968], [2.164, 1.247, 18.488], [10.136, 6.381, 16.742], [8.824, 6.373, 20.484], [0.852, 6.372, 20.672], [6.426, 4.622, 22.491], [6.808, 10.133, 13.988], [2.183, 8.093, 18.56], [4.989, 4.622, 20.962], [6.424, 1.122, 22.493], [3.571, 2.868, 20.479], [3.617, 1.124, 22.442], [4.755, 4.558, 18.833], [8.822, 2.876, 20.482], [4.756, 8.32, 18.746], [6.104, 9.874, 20.674], [2.356, 2.692, 14.171], [6.149, 1.178, 17.58], [2.198, 7.109, 14.595], [3.203, 4.033, 14.74], [5.593, 0.326, 9.913], [8.976, 4.436, 14.766], [7.057, 10.116, 16.984], [7.614, 4.898, 17.87], [4.377, 5.013, 14.527], [4.301, 1.384, 12.394], [0.879, 5.87, 14.33], [3.443, 8.665, 14.684], [6.232, 8.802, 13.657], [9.922, 4.555, 18.894], [7.18, 2.655, 17.032], [6.992, 9.274, 11.474], [3.556, 2.778, 12.256], [7.254, 2.154, 14.484], [10.484, 4.829, 15.468], [4.591, 7.669, 14.132]]}, "run_times": ["melt and quench of 2 cells with the learned potential PET-MAD, 64 runs (164 atoms): 2,217 to 6,527 s each on 4 vCPUs (AMD EPYC, Intel Xeon).", "r²SCAN relaxation, 128 runs (164 atoms): 104 to 839 s each on 16 vCPUs (AMD EPYC, Intel Xeon).", "HSE06 single point, 4 runs (164 atoms): 380 to 562 s each on 16 vCPUs (AMD EPYC)."]}